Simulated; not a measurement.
{"material": "monolayer HfS₂ on NiAl(110)", "family": "contacts to monolayer semiconductors", "design": {"channel": "HfS2", "contact": "NiAl", "face": null}, "system": "monolayer HfS₂ on NiAl(110)", "channel": "HfS₂", "contact": "NiAl", "contact_structure": "B2", "contact_face": "(110)", "method": "One unstrained sheet on a slab of the contact, relaxed in r²SCAN+rVV10 by our DFT code, with 0.1 eV of Gaussian smearing, from a structure that the learned potential PET-MAD had chosen and relaxed. The free sheet's HSE06 band edges, with spin–orbit shifts from r²SCAN in VASP, are placed by the electrostatic potential at the sheet's innermost atoms. The values are the cells' weighted mean.", "check_against_measurements": {"summary": "Against published spectra of 18 monolayers on clean conductors (such as those of Bruix et al.), hole barriers were 0.20 eV off (root mean square, and 0.64 at worst), and the change from one channel to another 0.13 eV off, while three monolayer transistors' electron barriers (Xing et al. and Liu et al.) were 0.16 to 0.63 eV under the calculated ones. The change from one contact to another is much less sure: in those spectra it was 0.23 eV off, no better than predicting no change (0.20), and in devices, mostly of thicker flakes that were calculated as one sheet, it was 0.34 eV off against 0.42, a gain that rests on one laboratory's series, with only 5 of 14 large calculated changes measured at half their size or more. One more measured contact gave no result, as its relaxation didn't settle. A later comparison, with one spectrum each of MoSSe, WSSe, PtTe₂, phosphorene, arsenene and PbI₂ (such as that of Sakano et al.), was worse: their hole barriers were 0.38 eV off (0.73 for phosphorene), and a change of channel 0.41 eV, against 0.73 for predicting none. Beyond those, only the dichalcogenides of Mo and W, PtSe₂, InSe and GaSe were compared. The other properties, the metallic compounds and most of the other contacts weren't.", "properties": {"electron barrier": {"bar": "missed, with an error of 0.23 eV in a change of contact in spectra, against 0.20 for predicting no change, though it met the bar in devices and, over all the spectra, for a change of channel", "least_change_taken_as_resolved": "0.45 eV"}, "hole barrier": {"bar": "missed, with an error of 0.23 eV in a change of contact in spectra, against 0.20 for predicting no change, though it met the bar in devices and, over all the spectra, for a change of channel", "least_change_taken_as_resolved": "0.45 eV"}}, "failed": {"a barrier's change between two contacts, against spectra": "an error in a change of 0.23 eV, against a bar of 0.40 and 0.20 for predicting no change, though it beat that against devices"}}, "limits": "This is an ideal, clean and static contact to an undoped sheet, unlike a metal that is evaporated straight onto one. The free sheet's edges are moved rigidly, which leaves out the contact's screening of the gap and the mixing of their states. Barriers read from transistors can be far lower. Only pure Fe, Co and Ni have spin, and no charge density wave is looked for, though a contact's free top layer can relax into one. The sheet can shift one thin slab's work function by up to about 0.3 eV.", "caution": "Some of these results are doubtful; see the notes after them.", "definitions": "The electron barrier is the sheet's conduction edge less the Fermi level, and the hole barrier the Fermi level less its valence edge. The spacing is between the two facing planes of atoms. The work of separation parts the two without letting either relax.", "free_sheet": {"structure": "1T", "lattice_A": [3.633, 3.633], "ionisation_energy_eV": 6.946, "electron_affinity_eV": 4.893}, "values": {"electron_barrier_eV": 0.283, "hole_barrier_eV": 1.77, "work_function_of_slab_underside_eV": 4.887, "vacuum_level_change_on_adding_sheet_eV": 0.096, "rigid_work_of_separation_J_per_m2": 0.614, "spacing_between_outer_planes_A": 2.368}, "cells": [{"contact_thickness": "5 planes", "contact_strains": [0.0226, -0.0316], "area_A2": 91.46, "weight": 0.5, "values": {"electron_barrier_eV": 0.282, "hole_barrier_eV": 1.771, "work_function_of_slab_underside_eV": 4.879, "vacuum_level_change_on_adding_sheet_eV": 0.104, "rigid_work_of_separation_J_per_m2": 0.628, "spacing_between_outer_planes_A": 2.369}, "largest_force_eV_per_A": 0.035, "structure_from_learned_potential": {"cell_A": [[-1.817, 9.439, 0.0], [-9.083, -3.146, 0.0], [0.0, 0.0, 27.729]], "symbols": ["Hf", "S", "S", "Hf", "S", "S", "Hf", "S", "S", "Hf", "S", "S", "Hf", "S", "S", "Hf", "S", "S", "Hf", "S", "S", "Hf", "S", "S", "Al", "Al", "Al", "Al", "Al", "Al", "Al", "Al", "Ni", "Ni", "Ni", "Ni", "Ni", "Ni", "Ni", "Ni", "Al", "Al", "Al", "Al", "Al", "Al", "Al", "Al", "Ni", "Ni", "Ni", "Ni", "Ni", "Ni", "Ni", "Ni", "Al", "Al", "Al", "Al", "Al", "Al", "Al", "Al", "Ni", "Ni", "Ni", "Ni", "Ni", "Ni", "Ni", "Ni", "Al", "Al", "Al", "Al", "Al", "Al", "Al", "Al", "Ni", "Ni", "Ni", "Ni", "Ni", "Ni", "Ni", "Ni", "Al", "Al", "Al", "Al", "Al", "Al", "Al", "Al", "Ni", "Ni", "Ni", "Ni", "Ni", "Ni", "Ni", "Ni"], "positions_A": [[-15.099, 3.811, 19.22], [-15.091, 5.868, 20.699], [-13.256, 4.915, 17.717], [-16.915, 6.909, 19.292], [-16.905, 9.021, 20.712], [-15.1, 7.97, 17.829], [-11.462, 3.792, 19.23], [-11.418, 5.883, 20.654], [-9.617, 4.763, 17.704], [-13.262, 6.94, 19.309], [-13.287, 9.046, 20.729], [-11.525, 8.035, 17.754], [-15.098, 10.094, 19.29], [-15.106, 12.21, 20.661], [-13.271, 11.103, 17.788], [-7.831, 3.806, 19.321], [-7.848, 5.937, 20.656], [-6.021, 4.831, 17.786], [-9.647, 6.927, 19.16], [-9.649, 8.981, 20.667], [-7.822, 7.989, 17.707], [-11.474, 10.085, 19.31], [-11.486, 12.199, 20.708], [-9.637, 11.154, 17.839], [-4.536, -1.574, 15.178], [-8.395, -0.38, 15.155], [-0.004, 0.011, 15.168], [-3.842, 1.189, 15.295], [-7.728, 2.349, 15.296], [-3.18, 3.929, 15.217], [-7.043, 5.101, 15.224], [-2.499, 6.664, 15.169], [-6.115, 0.391, 15.077], [-10.005, 1.584, 15.091], [-1.554, 1.945, 15.161], [-5.455, 3.146, 15.078], [-9.336, 4.376, 15.287], [-4.781, 5.9, 15.077], [-6.8, -2.349, 15.148], [-2.26, -0.851, 15.289], [-4.428, 7.276, 13.182], [-6.472, -0.983, 13.182], [-8.97, 5.703, 13.182], [-1.93, 0.59, 13.182], [-5.79, 1.77, 13.182], [-1.249, 3.343, 13.182], [-5.109, 4.523, 13.182], [-9.651, 2.95, 13.182], [-4.201, -0.197, 13.136], [-8.061, 0.983, 13.136], [-8.742, -1.77, 13.136], [-3.52, 2.556, 13.136], [-7.38, 3.736, 13.136], [-2.838, 5.31, 13.136], [-6.699, 6.49, 13.136], [-2.157, 8.063, 13.136], [-2.498, 6.686, 11.13], [-4.542, -1.573, 11.13], [-7.039, 5.113, 11.13], [0.0, 0.0, 11.13], [-3.86, 1.18, 11.13], [-8.402, -0.393, 11.13], [-3.179, 3.933, 11.13], [-7.721, 2.36, 11.13], [-2.271, -0.787, 11.134], [-6.131, 0.393, 11.134], [-6.812, -2.36, 11.134], [-1.59, 1.966, 11.134], [-5.45, 3.146, 11.134], [-9.991, 1.573, 11.134], [-4.769, 5.9, 11.134], [-9.31, 4.326, 11.134], [-9.651, 2.95, 9.087], [-4.428, 7.276, 9.087], [-5.109, 4.523, 9.087], [-8.97, 5.703, 9.087], [-1.93, 0.59, 9.087], [-6.472, -0.983, 9.087], [-1.249, 3.343, 9.087], [-5.79, 1.77, 9.087], [-2.157, 8.063, 9.133], [-4.201, -0.197, 9.133], [-6.699, 6.49, 9.133], [-8.742, -1.77, 9.133], [-3.52, 2.556, 9.133], [-8.061, 0.983, 9.133], [-2.838, 5.31, 9.133], [-7.38, 3.736, 9.133], [-7.721, 2.36, 7.0], [-2.498, 6.686, 7.0], [-3.179, 3.933, 7.0], [-7.039, 5.113, 7.0], [-10.9, 6.293, 7.0], [-6.358, 7.866, 7.0], [-8.402, -0.393, 7.0], [-3.86, 1.18, 7.0], [-9.31, 4.326, 7.151], [-2.271, -0.787, 7.151], [-4.769, 5.9, 7.151], [-6.812, -2.36, 7.151], [-1.59, 1.966, 7.151], [-6.131, 0.393, 7.151], [-9.991, 1.573, 7.151], [-5.45, 3.146, 7.151]]}, "structure_after_dft": {"cell_A": [[-1.817, 9.439, 0.0], [-9.083, -3.146, 0.0], [0.0, 0.0, 27.729]], "symbols": ["Hf", "S", "S", "Hf", "S", "S", "Hf", "S", "S", "Hf", "S", "S", "Hf", "S", "S", "Hf", "S", "S", "Hf", "S", "S", "Hf", "S", "S", "Al", "Al", "Al", "Al", "Al", "Al", "Al", "Al", "Ni", "Ni", "Ni", "Ni", "Ni", "Ni", "Ni", "Ni", "Al", "Al", "Al", "Al", "Al", "Al", "Al", "Al", "Ni", "Ni", "Ni", "Ni", "Ni", "Ni", "Ni", "Ni", "Al", "Al", "Al", "Al", "Al", "Al", "Al", "Al", "Ni", "Ni", "Ni", "Ni", "Ni", "Ni", "Ni", "Ni", "Al", "Al", "Al", "Al", "Al", "Al", "Al", "Al", "Ni", "Ni", "Ni", "Ni", "Ni", "Ni", "Ni", "Ni", "Al", "Al", "Al", "Al", "Al", "Al", "Al", "Al", "Ni", "Ni", "Ni", "Ni", "Ni", "Ni", "Ni", "Ni"], "positions_A": [[-15.196, 3.79, 19.051], [-15.2, 5.84, 20.524], [-13.334, 4.92, 17.564], [-17.012, 6.893, 19.112], [-16.998, 8.992, 20.538], [-15.197, 7.955, 17.67], [-11.553, 3.789, 19.091], [-11.498, 5.885, 20.478], [-9.709, 4.702, 17.544], [-13.369, 6.922, 19.181], [-13.374, 9.042, 20.561], [-11.689, 8.028, 17.525], [-15.19, 10.078, 19.144], [-15.209, 12.193, 20.492], [-13.358, 11.095, 17.589], [-7.937, 3.804, 19.181], [-7.957, 5.94, 20.464], [-6.108, 4.804, 17.602], [-9.757, 6.897, 18.918], [-9.744, 8.946, 20.447], [-7.904, 7.947, 17.454], [-11.56, 10.063, 19.132], [-11.579, 12.165, 20.54], [-9.724, 11.152, 17.661], [-4.527, -1.577, 15.172], [-8.399, -0.364, 15.151], [-0.001, 0.008, 15.178], [-3.83, 1.194, 15.28], [-7.732, 2.355, 15.28], [-3.174, 3.931, 15.242], [-7.057, 5.103, 15.246], [-2.506, 6.657, 15.172], [-6.112, 0.384, 15.116], [-10.007, 1.58, 15.108], [-1.517, 1.924, 15.276], [-5.452, 3.155, 15.107], [-9.364, 4.394, 15.314], [-4.79, 5.893, 15.087], [-6.797, -2.287, 15.264], [-2.269, -0.879, 15.325], [-4.428, 7.276, 13.212], [-6.472, -0.983, 13.212], [-8.97, 5.703, 13.212], [-1.93, 0.59, 13.212], [-5.79, 1.77, 13.212], [-1.249, 3.343, 13.212], [-5.109, 4.523, 13.212], [-9.651, 2.95, 13.212], [-4.201, -0.197, 13.207], [-8.061, 0.983, 13.207], [-8.742, -1.77, 13.207], [-3.52, 2.556, 13.207], [-7.38, 3.736, 13.207], [-2.838, 5.31, 13.207], [-6.699, 6.49, 13.207], [-2.157, 8.063, 13.207], [-2.498, 6.686, 11.191], [-4.542, -1.573, 11.191], [-7.039, 5.113, 11.191], [0.0, 0.0, 11.191], [-3.86, 1.18, 11.191], [-8.402, -0.393, 11.191], [-3.179, 3.933, 11.191], [-7.721, 2.36, 11.191], [-2.271, -0.787, 11.183], [-6.131, 0.393, 11.183], [-6.812, -2.36, 11.183], [-1.59, 1.966, 11.183], [-5.45, 3.146, 11.183], [-9.991, 1.573, 11.183], [-4.769, 5.9, 11.183], [-9.31, 4.326, 11.183], [-9.651, 2.95, 9.161], [-4.428, 7.276, 9.161], [-5.109, 4.523, 9.161], [-8.97, 5.703, 9.161], [-1.93, 0.59, 9.161], [-6.472, -0.983, 9.161], [-1.249, 3.343, 9.161], [-5.79, 1.77, 9.161], [-2.157, 8.063, 9.18], [-4.201, -0.197, 9.18], [-6.699, 6.49, 9.18], [-8.742, -1.77, 9.18], [-3.52, 2.556, 9.18], [-8.061, 0.983, 9.18], [-2.838, 5.31, 9.18], [-7.38, 3.736, 9.18], [-7.721, 2.36, 7.049], [-2.498, 6.686, 7.049], [-3.179, 3.933, 7.049], [-7.039, 5.113, 7.049], [-10.9, 6.293, 7.049], [-6.358, 7.866, 7.049], [-8.402, -0.393, 7.049], [-3.86, 1.18, 7.049], [-9.31, 4.326, 7.249], [-2.271, -0.787, 7.249], [-4.769, 5.9, 7.249], [-6.812, -2.36, 7.249], [-1.59, 1.966, 7.249], [-6.131, 0.393, 7.249], [-9.991, 1.573, 7.249], [-5.45, 3.146, 7.249]]}}, {"contact_thickness": "6 planes", "contact_strains": [0.0226, -0.0316], "area_A2": 91.46, "weight": 0.5, "values": {"electron_barrier_eV": 0.284, "hole_barrier_eV": 1.769, "work_function_of_slab_underside_eV": 4.894, "vacuum_level_change_on_adding_sheet_eV": 0.089, "rigid_work_of_separation_J_per_m2": 0.599, "spacing_between_outer_planes_A": 2.367}, "largest_force_eV_per_A": 0.032, "structure_from_learned_potential": {"cell_A": [[-1.817, 9.439, 0.0], [-9.083, -3.146, 0.0], [0.0, 0.0, 29.76]], "symbols": ["Hf", "S", "S", "Hf", "S", "S", "Hf", "S", "S", "Hf", "S", "S", "Hf", "S", "S", "Hf", "S", "S", "Hf", "S", "S", "Hf", "S", "S", "Al", "Al", "Al", "Al", "Al", "Al", "Al", "Al", "Ni", "Ni", "Ni", "Ni", "Ni", "Ni", "Ni", "Ni", "Al", "Al", "Al", "Al", "Al", "Al", "Al", "Al", "Ni", "Ni", "Ni", "Ni", "Ni", "Ni", "Ni", "Ni", "Al", "Al", "Al", "Al", "Al", "Al", "Al", "Al", "Ni", "Ni", "Ni", "Ni", "Ni", "Ni", "Ni", "Ni", "Al", "Al", "Al", "Al", "Al", "Al", "Al", "Al", "Ni", "Ni", "Ni", "Ni", "Ni", "Ni", "Ni", "Ni", "Al", "Al", "Al", "Al", "Al", "Al", "Al", "Al", "Ni", "Ni", "Ni", "Ni", "Ni", "Ni", "Ni", "Ni", "Al", "Al", "Al", "Al", "Al", "Al", "Al", "Al", "Ni", "Ni", "Ni", "Ni", "Ni", "Ni", "Ni", "Ni"], "positions_A": [[-15.104, 3.81, 21.251], [-15.096, 5.867, 22.729], [-13.261, 4.914, 19.748], [-16.92, 6.908, 21.323], [-16.91, 9.02, 22.742], [-15.105, 7.97, 19.859], [-11.466, 3.791, 21.261], [-11.423, 5.883, 22.685], [-9.622, 4.762, 19.735], [-13.268, 6.94, 21.34], [-13.292, 9.045, 22.76], [-11.53, 8.035, 19.784], [-15.103, 10.094, 21.321], [-15.111, 12.209, 22.692], [-13.276, 11.103, 19.819], [-7.836, 3.805, 21.352], [-7.853, 5.937, 22.687], [-6.027, 4.83, 19.817], [-9.652, 6.926, 21.191], [-9.654, 8.981, 22.698], [-7.827, 7.988, 19.737], [-11.478, 10.085, 21.34], [-11.49, 12.199, 22.739], [-9.642, 11.154, 19.87], [-4.537, -1.573, 17.209], [-8.395, -0.379, 17.186], [-0.004, 0.012, 17.199], [-3.843, 1.19, 17.327], [-7.729, 2.35, 17.328], [-3.181, 3.93, 17.249], [-7.044, 5.102, 17.256], [-2.5, 6.664, 17.2], [-6.115, 0.391, 17.108], [-10.006, 1.584, 17.122], [-1.555, 1.946, 17.193], [-5.456, 3.147, 17.109], [-9.337, 4.377, 17.318], [-4.782, 5.9, 17.108], [-6.8, -2.348, 17.181], [-2.261, -0.85, 17.32], [-4.428, 7.276, 15.214], [-6.472, -0.983, 15.214], [-8.97, 5.703, 15.214], [-1.93, 0.59, 15.214], [-5.79, 1.77, 15.214], [-1.249, 3.343, 15.214], [-5.109, 4.523, 15.214], [-9.651, 2.95, 15.214], [-4.201, -0.197, 15.167], [-8.061, 0.983, 15.167], [-8.742, -1.77, 15.167], [-3.52, 2.556, 15.167], [-7.38, 3.736, 15.167], [-2.838, 5.31, 15.167], [-6.699, 6.49, 15.167], [-2.157, 8.063, 15.167], [-2.498, 6.686, 13.158], [-4.542, -1.573, 13.158], [-7.039, 5.113, 13.158], [0.0, 0.0, 13.158], [-3.86, 1.18, 13.158], [-8.402, -0.393, 13.158], [-3.179, 3.933, 13.158], [-7.721, 2.36, 13.158], [-2.271, -0.787, 13.173], [-6.131, 0.393, 13.173], [-6.812, -2.36, 13.173], [-1.59, 1.966, 13.173], [-5.45, 3.146, 13.173], [-9.991, 1.573, 13.173], [-4.769, 5.9, 13.173], [-9.31, 4.326, 13.173], [-9.651, 2.95, 11.137], [-4.428, 7.276, 11.137], [-5.109, 4.523, 11.137], [-8.97, 5.703, 11.137], [-1.93, 0.59, 11.137], [-6.472, -0.983, 11.137], [-1.249, 3.343, 11.137], [-5.79, 1.77, 11.137], [-2.157, 8.063, 11.122], [-4.201, -0.197, 11.122], [-6.699, 6.49, 11.122], [-8.742, -1.77, 11.122], [-3.52, 2.556, 11.122], [-8.061, 0.983, 11.122], [-2.838, 5.31, 11.122], [-7.38, 3.736, 11.122], [-7.721, 2.36, 9.083], [-2.498, 6.686, 9.083], [-3.179, 3.933, 9.083], [-7.039, 5.113, 9.083], [-10.9, 6.293, 9.083], [-6.358, 7.866, 9.083], [-8.402, -0.393, 9.083], [-3.86, 1.18, 9.083], [-9.31, 4.326, 9.134], [-2.271, -0.787, 9.134], [-4.769, 5.9, 9.134], [-6.812, -2.36, 9.134], [-1.59, 1.966, 9.134], [-6.131, 0.393, 9.134], [-9.991, 1.573, 9.134], [-5.45, 3.146, 9.134], [-5.79, 1.77, 7.0], [-9.651, 2.95, 7.0], [-1.249, 3.343, 7.0], [-5.109, 4.523, 7.0], [-8.97, 5.703, 7.0], [-4.428, 7.276, 7.0], [-6.472, -0.983, 7.0], [-1.93, 0.59, 7.0], [-7.38, 3.736, 7.147], [-2.157, 8.063, 7.147], [-2.838, 5.31, 7.147], [-6.699, 6.49, 7.147], [-8.742, -1.77, 7.147], [-4.201, -0.197, 7.147], [-8.061, 0.983, 7.147], [-3.52, 2.556, 7.147]]}, "structure_after_dft": {"cell_A": [[-1.817, 9.439, 0.0], [-9.083, -3.146, 0.0], [0.0, 0.0, 29.76]], "symbols": ["Hf", "S", "S", "Hf", "S", "S", "Hf", "S", "S", "Hf", "S", "S", "Hf", "S", "S", "Hf", "S", "S", "Hf", "S", "S", "Hf", "S", "S", "Al", "Al", "Al", "Al", "Al", "Al", "Al", "Al", "Ni", "Ni", "Ni", "Ni", "Ni", "Ni", "Ni", "Ni", "Al", "Al", "Al", "Al", "Al", "Al", "Al", "Al", "Ni", "Ni", "Ni", "Ni", "Ni", "Ni", "Ni", "Ni", "Al", "Al", "Al", "Al", "Al", "Al", "Al", "Al", "Ni", "Ni", "Ni", "Ni", "Ni", "Ni", "Ni", "Ni", "Al", "Al", "Al", "Al", "Al", "Al", "Al", "Al", "Ni", "Ni", "Ni", "Ni", "Ni", "Ni", "Ni", "Ni", "Al", "Al", "Al", "Al", "Al", "Al", "Al", "Al", "Ni", "Ni", "Ni", "Ni", "Ni", "Ni", "Ni", "Ni", "Al", "Al", "Al", "Al", "Al", "Al", "Al", "Al", "Ni", "Ni", "Ni", "Ni", "Ni", "Ni", "Ni", "Ni"], "positions_A": [[-15.176, 3.796, 21.074], [-15.184, 5.851, 22.548], [-13.32, 4.927, 19.586], [-16.996, 6.899, 21.135], [-16.978, 9.002, 22.556], [-15.18, 7.959, 19.691], [-11.534, 3.795, 21.106], [-11.483, 5.893, 22.498], [-9.695, 4.711, 19.562], [-13.352, 6.924, 21.204], [-13.358, 9.052, 22.577], [-11.673, 8.035, 19.543], [-15.175, 10.089, 21.158], [-15.191, 12.2, 22.512], [-13.338, 11.102, 19.6], [-7.922, 3.815, 21.2], [-7.943, 5.95, 22.486], [-6.095, 4.816, 19.622], [-9.74, 6.896, 20.938], [-9.729, 8.953, 22.466], [-7.888, 7.955, 19.476], [-11.544, 10.07, 21.154], [-11.562, 12.172, 22.56], [-9.706, 11.161, 19.682], [-4.525, -1.579, 17.199], [-8.398, -0.363, 17.176], [-0.0, 0.01, 17.202], [-3.832, 1.197, 17.306], [-7.731, 2.352, 17.306], [-3.177, 3.931, 17.265], [-7.054, 5.101, 17.269], [-2.507, 6.656, 17.196], [-6.109, 0.384, 17.135], [-10.009, 1.578, 17.132], [-1.518, 1.927, 17.29], [-5.454, 3.155, 17.123], [-9.362, 4.392, 17.326], [-4.79, 5.891, 17.104], [-6.796, -2.287, 17.278], [-2.266, -0.878, 17.343], [-4.428, 7.276, 15.234], [-6.472, -0.983, 15.234], [-8.97, 5.703, 15.234], [-1.93, 0.59, 15.234], [-5.79, 1.77, 15.234], [-1.249, 3.343, 15.234], [-5.109, 4.523, 15.234], [-9.651, 2.95, 15.234], [-4.201, -0.197, 15.232], [-8.061, 0.983, 15.232], [-8.742, -1.77, 15.232], [-3.52, 2.556, 15.232], [-7.38, 3.736, 15.232], [-2.838, 5.31, 15.232], [-6.699, 6.49, 15.232], [-2.157, 8.063, 15.232], [-2.498, 6.686, 13.208], [-4.542, -1.573, 13.208], [-7.039, 5.113, 13.208], [0.0, 0.0, 13.208], [-3.86, 1.18, 13.208], [-8.402, -0.393, 13.208], [-3.179, 3.933, 13.208], [-7.721, 2.36, 13.208], [-2.271, -0.787, 13.219], [-6.131, 0.393, 13.219], [-6.812, -2.36, 13.219], [-1.59, 1.966, 13.219], [-5.45, 3.146, 13.219], [-9.991, 1.573, 13.219], [-4.769, 5.9, 13.219], [-9.31, 4.326, 13.219], [-9.651, 2.95, 11.192], [-4.428, 7.276, 11.192], [-5.109, 4.523, 11.192], [-8.97, 5.703, 11.192], [-1.93, 0.59, 11.192], [-6.472, -0.983, 11.192], [-1.249, 3.343, 11.192], [-5.79, 1.77, 11.192], [-2.157, 8.063, 11.177], [-4.201, -0.197, 11.177], [-6.699, 6.49, 11.177], [-8.742, -1.77, 11.177], [-3.52, 2.556, 11.177], [-8.061, 0.983, 11.177], [-2.838, 5.31, 11.177], [-7.38, 3.736, 11.177], [-7.721, 2.36, 9.157], [-2.498, 6.686, 9.157], [-3.179, 3.933, 9.157], [-7.039, 5.113, 9.157], [-10.9, 6.293, 9.157], [-6.358, 7.866, 9.157], [-8.402, -0.393, 9.157], [-3.86, 1.18, 9.157], [-9.31, 4.326, 9.179], [-2.271, -0.787, 9.179], [-4.769, 5.9, 9.179], [-6.812, -2.36, 9.179], [-1.59, 1.966, 9.179], [-6.131, 0.393, 9.179], [-9.991, 1.573, 9.179], [-5.45, 3.146, 9.179], [-5.79, 1.77, 7.045], [-9.651, 2.95, 7.045], [-1.249, 3.343, 7.045], [-5.109, 4.523, 7.045], [-8.97, 5.703, 7.045], [-4.428, 7.276, 7.045], [-6.472, -0.983, 7.045], [-1.93, 0.59, 7.045], [-7.38, 3.736, 7.243], [-2.157, 8.063, 7.243], [-2.838, 5.31, 7.243], [-6.699, 6.49, 7.243], [-8.742, -1.77, 7.243], [-4.201, -0.197, 7.243], [-8.061, 0.983, 7.243], [-3.52, 2.556, 7.243]]}}], "notes_on_the_results": {"known_limit": "For monolayer HfS₂ on NiAl(110), the barriers depend on where in the sheet its HSE06 edges are lined up. If r²SCAN+rVV10's potential is read at the face that is away from the contact, in place of the innermost atoms, the electron barrier is about 0.25 eV lower, and the hole barrier as much higher, which is 12% of the sheet's gap. Which reading is the better is untested here, so that is an uncertainty, and not a correction. Both come from the same runs of our DFT code, and differ because the contact doesn't shift the potential evenly through the sheet.", "notes": ["in the slab's own method the sheet's conduction edge lies at +0.10 eV from the Fermi level, so with 0.1 eV of smearing electrons enter that band and hold the Fermi level there; the electron barrier uses HSE06's edge with its spin–orbit shift, which lies at +0.19 eV from that one", "some of the sheet's atoms lie about a bond's length from the contact's, so mixed states may lie in its gap"]}, "run_times": ["starting structure from the learned potential PET-MAD, 2 runs (104 to 120 atoms): 35 to 47 s each on 16 vCPUs (AMD EPYC, Intel Xeon).", "r²SCAN+rVV10 relaxation in our DFT code, 2 runs (104 to 120 atoms): 336 to 419 s each on 60 vCPUs (AMD EPYC).", "r²SCAN+rVV10 single point in our DFT code, 2 runs (104 to 120 atoms): 143 to 178 s each on 60 vCPUs (AMD EPYC).", "r²SCAN+rVV10 single points on the whole and its two parts in our DFT code, 2 runs (104 to 120 atoms): 125 to 151 s each on 60 vCPUs (AMD EPYC)."]}